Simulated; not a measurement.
{"formula": "Hg2ZnS3", "space_group": "Cmc2_1", "property": "point defect", "of": {"defect": "Eu on Hg's site"}, "method": {"name": "HSE06 supercell at one k-point, with the atoms held where r²SCAN left them after a search in PBEsol, and corrected for its size", "program": "VASP 6.6.1, with our DFT code for the band gap and the permittivities, and pydefect 0.10.1 for the correction", "known_error": "Levels of a 4f shell weren't checked against measurement, but in r²SCAN Eu's lay 1.1 and 2.9 eV nearer the valence band, in two crystals, than an empirical model of spectra puts them."}, "notes": ["Charges from +1 to −1 were calculated, in a supercell of 48 atoms whose images lie 9.7 Å apart. There, at one mean-value k-point, away from Γ, VASP relaxed twelve defect structures with PBEsol, and then, with r²SCAN, the best at each charge that the defect held. A relaxation stops, often at its first step in the second functional, once it is predicted to gain under 4 meV more in the first or 8 meV in the second, and that gain is counted. One that runs out of steps may have up to 50 meV left. The size correction (after Kumagai and Oba) uses a static permittivity of 15.1 to 16.4 by axis.", "Each charge's spin was set by Hund's rule."], "caution": "Some of these results are doubtful; see the notes after them.", "values": {"stable_charges": null, "transition_levels": null}, "structure": {"cell": {"a": 12.163, "b": 7.035, "c": 6.626}, "sites": [["Hg", "8b", 0.1621, 0.1712, 0], ["Zn", "4a", 0, 0.3397, 0.4985], ["S", "4a", 0, 0.3579, 0.8524], ["S", "8b", 0.1558, 0.1774, 0.3876]], "relaxed_in": "r²SCAN", "starting_structure": "a calculated one from the Alexandria database"}, "ground_state": {"method": "r²SCAN", "program": "our DFT code", "energy_above_hull_meV_per_atom": 27, "magnetic_order": "none"}, "notes_on_the_results": {"notes": ["VASP then ran HSE06 on two of the defect's structures and on the perfect cell, with the atoms held. Those are the states that were stable in r²SCAN or might become so, with any other spin that lay lowest in PBEsol but that neither of the two could hold, and the hybrid hasn't tested any other charge. The valence-band top is the perfect cell's highest level, moved by r²SCAN's step from its k-point to the true top, and the gap of 1.3 eV is HSE06's by our DFT code. These values leave out spin–orbit coupling, which narrows the ground state's gap by 0.02 eV.", "Its levels in HSE06 aren't settled, since not every run finished soundly.", "Counting from the valence-band top, the study from r²SCAN's energies, in the same gap, has (+1/0) at 0.22 eV.", "These further numbers aren't settled. HSE06 has only a state at a charge of 0, and so no level.", "The remaining notes are on the crystal's structure and ground state.", "Without spin–orbit coupling, a narrow gap in r²SCAN of a compound of Sb, Te, Hg or Tl can be too wide as well as too narrow."]}, "run_times": {"this_property": ["Our DFT code, r²SCAN single point (12 atoms, 36 k-points): 11 s on 4 vCPUs (AMD EPYC).", "Our DFT code, HSE06 single point (12 atoms, 64 k-points): 1.7 min on 16 vCPUs (AMD EPYC).", "Our DFT code, r²SCAN single point with band energies (12 atoms, 64 k-points, bands at 4 k-points): 15 s on 4 vCPUs (AMD EPYC).", "Our DFT code, r²SCAN DFPT Γ-point phonons, permittivity and Born charges with their ground state (12 atoms, 126 k-points, further k-points of its own for the field's response): 1.8 min on 16 vCPUs (AMD EPYC).", "pydefect, finite-size charge corrections, 10 runs: 2 s each on 4 vCPUs, summing to 20 s.", "Its runs, timed or not, include those on the perfect crystal, and the semilocal search for the defect's structures."]}}